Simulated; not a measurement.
{"formula": "Cs2TlZrOF5", "space_group": "I4mm", "property": "effective masses", "method": {"name": "r²SCAN without spin–orbit coupling or phonons, as the bare bands' conductivity masses, averaged over each edge's carriers at 300 K", "program": "The DFT code and BoltzTraP2 26.3.1", "known_error": "Without spin–orbit coupling, masses in compounds of Tl, Pb, Bi, Po or At can be far off, and in our tests on two lead chalcogenides were about four times the measured ones or more."}, "notes": ["A carrier's mass is the harmonic mean over directions.", "The distance to the next band is the least at one k-point, among the states within 0.1 eV of the edge.", "Spin–orbit coupling on its heavy atoms can change the masses markedly.", "Coordinates of k are in the reciprocal axes of the conventional cell.", "The remaining notes are on the crystal's structure and ground state.", "The gap of a halide in r²SCAN is typically 25 to 35% too narrow, by our tests.", "With spin–orbit coupling a gap in r²SCAN is usually too narrow, so it needn't be nearer the real one than the gap without."], "values": {"electron_mass_mₑ": 1.3, "electron_masses_by_direction_mₑ": {"in the ab plane": 1.3, "along c": 1.4}, "electron_density_of_states_mass_mₑ": 3.4, "effective_density_of_conduction_states_at_300_K_per_cm3": 1.5e+20, "conduction_bottom_at": "near k = (0.25, 0.25, 0)", "distance_to_the_next_conduction_band_eV": 0.15, "hole_mass_mₑ": 1.1, "hole_masses_by_direction_mₑ": {"in the ab plane": 8.8, "along c": 0.39}, "hole_density_of_states_mass_mₑ": 5.3, "effective_density_of_valence_states_at_300_K_per_cm3": 3.1e+20, "valence_top_at": "zone-boundary point k = (0.5, 0, 0.5)", "distance_to_the_next_valence_band_eV": 0.83}, "structure": {"cell": {"a": 6.73, "c": 9.439}, "sites": [["Cs", "4b", 0, 0.5, 0], ["Tl", "2a", 0, 0, 0.231], ["Zr", "2a", 0, 0, 0.7653], ["O", "2a", 0, 0, 0.9657], ["F", "2a", 0, 0, 0.5378], ["F", "8c", 0.2155, 0.2155, 0.7417]], "relaxed_in": "r²SCAN", "starting_structure": "a calculated one from the Materials Project"}, "ground_state": {"method": "r²SCAN", "program": "dft", "energy_above_hull_meV_per_atom": 27, "magnetic_order": "none"}, "run_times": {"this_property": ["r²SCAN single point with band energies (10 atoms, 75 k-points, bands at 30 k-points): 15 s on 4 vCPUs (Intel Xeon).", "r²SCAN single point with band energies, 5 runs (10 atoms, 75 k-points): from 7 s (bands at 258 k-points) to 28 s (bands at 320 k-points) on 16 vCPUs, summing to 71 s.", "BoltzTraP2, band interpolation and Boltzmann transport (10 atoms, 4 bands, 685 irreducible k-points): 13 s on 4 vCPUs (Intel Xeon).", "Together these used 21 vCPU-minutes."]}}